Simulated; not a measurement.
{"formula": "NaBiPaS4", "space_group": "Imma", "property": "effective masses", "method": {"name": "r²SCAN+rVV10 without spin–orbit coupling or phonons, as the bare bands' conductivity masses, averaged over each edge's carriers at 300 K", "program": "The DFT code and BoltzTraP2 26.3.1"}, "notes": ["A carrier's mass is the harmonic mean over directions.", "The distance to the next band is the least at one k-point, among the states within 0.1 eV of the edge.", "The moments are held in their order, which a real crystal may have lost at 300 K. Another order, even of nearly the same energy, can halve or double a heavy mass.", "Values are capped at 50 mₑ. A heavier mass is only rough, and the interpolation's noise can make it far too light.", "In reality an actinide's 5f bands are much changed by spin–orbit coupling and by correlation, which are left out, so the figures for any edge that is made of them are only a rough guide.", "The remaining notes are on the crystal's structure and ground state.", "Few compounds of Pa have been made, so a missing competing phase is likelier than usual.", "A partly filled 5f shell has several states in r²SCAN, and a calculation can end in one that is up to 0.1 eV per atom above the lowest, with another gap and another ranking of the magnetic orders.", "r²SCAN puts the filled 5f levels of protactinium too high and the empty ones too low, so the real gap may be much wider than r²SCAN's.", "The ground state's two gaps alone don't show whether spin–orbit coupling has inverted the bands.", "With spin–orbit coupling a gap in r²SCAN+rVV10 is usually too narrow, unless the bands are inverted, so it needn't be nearer the real one than the gap without.", "r²SCAN+rVV10 can choose the wrong magnetic order, or give one to a crystal that really has none."], "caution": "Some of these results are doubtful; see the notes after them.", "values": {"electron_mass_mₑ": 6.2, "electron_masses_by_direction_mₑ": {"along b": 5.0, "along c": 5.0, "along a": 12}, "electron_density_of_states_mass_mₑ": 6.4, "effective_density_of_conduction_states_at_300_K_per_cm3": 4.1e+20, "distance_to_the_next_conduction_band_of_its_spin_eV": 0.0, "hole_mass_mₑ": "over 50", "hole_masses_by_direction_mₑ": {"along a": "over 50", "along b": "over 50", "along c": "over 50"}, "hole_density_of_states_mass_mₑ": 25, "effective_density_of_valence_states_at_300_K_per_cm3": 3.2e+21, "distance_to_the_next_valence_band_of_its_spin_eV": 0.0}, "structure": {"cell": {"a": 8.31, "b": 8.141, "c": 11.593}, "sites": [["Na", "4e", 0, 0.25, 0.622], ["Bi", "4a", 0, 0, 0], ["Pa", "4c", 0.25, 0.25, 0.25], ["S", "8h", 0, 0.0267, 0.2427], ["S", "8i", 0.2331, 0.25, 0.0154]], "relaxed_in": "r²SCAN+rVV10", "starting_structure": "a calculated one from the Alexandria database"}, "ground_state": {"method": "r²SCAN+rVV10", "program": "dft", "energy_above_hull_meV_per_atom": 80, "magnetic_order": "antiferromagnetic", "kind_of_order_is_decided_in_this_method": false}, "notes_on_the_results": {"notes": ["Spin–orbit coupling, which is left out, takes much of r²SCAN+rVV10's gap, so the real masses may be far from these, and even several times lighter.", "Holes: 110 mₑ along a, 280 along b and 970 along c, with a harmonic mean of 220. Their density-of-states mass, with all bands and valleys, is 25.3 mₑ. At the edge's own wavevector, the next band of its spin lies 0.01 eV lower. Among the states within 0.1 eV of the edge, that vertical distance falls to zero.", "The gap of these bands, 0.79 eV, is well under HSE06's, 2.18, so their edges may be other states than the real ones, or have other shapes.", "The magnetic cell is twice as large as the crystal's primitive cell. That folds the bands, so the next band can be the same one, brought from another wavevector.", "The remaining notes are on the crystal's structure and ground state.", "The ground state's moments on protactinium are the spins alone, without the orbital moments that spin–orbit coupling brings. The real moments on protactinium, and their order, may be quite different, or they may vanish.", "The magnetic order is undecided, since the lowest states are too close to rank with confidence.", "The gap depends on the order: in r²SCAN+rVV10 and on the same k-points, another state, with a net moment of 1.0 μB per formula unit, has a gap that is 0.22 eV narrower."], "on_the_method": {"known_error": "We have no test on magnets or on bands as narrow as its electrons' and holes', whose masses depend strongly on the functional, and whose real carriers often hop as small polarons."}}, "run_times": {"this_property": ["r²SCAN+rVV10 single point with band energies, 7 runs (28 atoms, 64 k-points, spin-polarised): from 49 s (bands at 20 k-points) to 7.3 min (bands at 320 k-points) on 16 vCPUs (Intel Xeon), summing to 27 min.", "BoltzTraP2, band interpolation and Boltzmann transport (28 atoms, 24 bands, 335 irreducible k-points): 14 s on 4 vCPUs (AMD EPYC).", "Together these used 7.2 vCPU-hours."]}}